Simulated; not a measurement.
{"formula": "Sc2O3", "space_group": "Ia-3", "property": "point defect", "of": {"defect": "Si on O's site"}, "method": {"name": "HSE06 supercell at one k-point, with the atoms relaxed from where r²SCAN left them after a search in PBEsol, and corrected for its size, with r²SCAN's changes of energy in a larger supercell of 160 atoms", "program": "VASP 6.6.1, with our DFT code for the band gap and the permittivities, and pydefect 0.10.1 for the correction", "known_error": "This sort of defect wasn't checked systematically, but donors' levels deeper than 0.1 eV were 0.3 eV from measured ones on average, and anion vacancies' 0.5 eV; those tests had no larger supercell and no relaxation in the hybrid. This method failed a later check on impurities of many sorts, though it would have passed without the cases in Ge. It missed 11 of 52 measured levels, and we allowed at most a fifth. With each missed one put at a band edge, it was off by 17% of the gap on average, and a guess of mid-gap by 24%. That leaves out 54 more, which it hadn't settled or hadn't been run for. Of the 33 in hosts other than Ge it missed 2, and was off by 9%, against that guess's 24%."}, "notes": ["The remaining notes are on the crystal's structure and ground state.", "The gap in r²SCAN is typically 20 to 30% too narrow, by our tests."], "caution": "Some of these results are doubtful; see the notes after them.", "values": {"host_band_gap_eV": 5.72, "stable_charges": [4, 3, 0, -1, -2], "further_charges_may_be_stable": true, "transition_levels": [{"charges": "+4/+3", "above_valence_band_eV": 3.69, "below_conduction_band_eV": 2.03}, {"charges": "+3/0", "above_valence_band_eV": 3.83, "below_conduction_band_eV": 1.89}, {"charges": "0/-1", "above_valence_band_eV": 4.87, "below_conduction_band_eV": 0.84}, {"charges": "-1/-2", "above_valence_band_eV": 4.95, "below_conduction_band_eV": 0.76}]}, "structure": {"cell": {"a": 9.836}, "sites": [["Sc", "8a", 0, 0, 0], ["Sc", "24d", 0.2859, 0, 0.25], ["O", "48e", 0.0955, 0.1415, 0.6312]], "relaxed_in": "r²SCAN", "starting_structure": "a measured one from the Crystallography Open Database"}, "ground_state": {"method": "r²SCAN", "program": "our DFT code", "energy_above_hull_meV_per_atom": 0, "magnetic_order": "none"}, "notes_on_the_results": {"notes": ["Charges from +4 to −2 were calculated, in a supercell of 80 atoms whose images lie 9.8 Å apart. There, at one mean-value k-point, away from Γ, VASP relaxed 57 defect structures with PBEsol, and then, with r²SCAN, the best at each charge that the defect held. A relaxation stops, often at its first step in the second functional, once it is predicted to gain under 4 meV more in the first or 8 meV in the second, and that gain is counted. One that runs out of steps may have up to 50 meV left. The size correction (after Kumagai and Oba) uses a static permittivity of 15.6.", "VASP then relaxed the perfect cell and seven of the defect's structures in HSE06, on the same lattice. The perfect cell's atoms moved by up to 0.01 Å, which gained 0.01 eV, and the defect's structures were given the same moves beforehand. The valence-band top is the perfect cell's highest level, moved by r²SCAN's step from its k-point to the true top. The gap of 5.72 eV is HSE06's by our DFT code on r²SCAN's structure, plus the 0.02 eV by which relaxing widened it at the cell's k-point.", "With r²SCAN, VASP also relaxed the states that are stable or nearly so in a larger supercell, of 160 atoms whose images lie 13.9 Å apart, and corrected them likewise. That changed their energies by +0.20 eV at +4, +0.17 eV at +3, +0.09 eV at +2, −0.03 eV at +1, −0.07 eV at 0, −0.06 eV at −1 and −0.02 eV at −2. HSE06 wasn't run in that cell, and its energies at those charges are given the same changes.", "As the Fermi level rises through the gap, the defect's charge goes from +4 to +3, then 0, then −1, then −2. (+4/+3) lies 3.69 eV above the valence-band top and 2.03 eV below the conduction-band bottom. (+3/0) lies 3.83 eV above the valence-band top and 1.89 eV below the conduction-band bottom. It takes more than one electron at once (negative U), and there the charge +2 lies 0.08 eV higher and +1 lies 0.30 eV higher. (0/−1) lies 4.87 eV above the valence-band top and 0.84 eV below the conduction-band bottom. (−1/−2) lies 4.95 eV above the valence-band top and 0.76 eV below the conduction-band bottom.", "Counting from the valence-band top, the study from r²SCAN's energies, in HSE06's gap of 5.70 eV on r²SCAN's structure, has (+4/+3) at 3.53 eV; (+3/0) at 3.66 eV; (0/−1) at 4.65 eV; (−1/−2) at 4.85 eV.", "At a charge of −2, it has 4 Sc at 2.36 to 2.76 Å and 1 O at 2.41 Å, where O had 4 Sc at 2.08 to 2.16 Å, and lies 0.8 Å off the site. At a charge of −1, with one unpaired electron and 82% of the atoms' spin on four Sc, one O and one Si, it has 1 O at 1.89 Å, where O had 4 Sc at 2.08 to 2.16 Å (of which 4 Sc are now 2.37 to 3.11 Å away), and lies 1.1 Å off the site. At a charge of 0, it has 1 O at 1.78 Å, where O had 4 Sc at 2.08 to 2.16 Å (of which 4 Sc are now 2.41 to 3.29 Å away), and lies 1.2 Å off the site. At a charge of +3, with one unpaired electron and 57% of the atoms' spin on two Sc, it has 3 O at 1.65 to 1.69 Å, where O had 4 Sc at 2.08 to 2.16 Å (of which 4 Sc are now 2.58 to 4.46 Å away), and lies 2.2 Å off the site. At a charge of +4, it has 3 O at 1.66 to 1.69 Å, where O had 4 Sc at 2.08 to 2.16 Å (of which 4 Sc are now 2.58 to 4.49 Å away), and lies 2.1 Å off the site.", "At a charge of +2 it can rearrange, but the best such structure that was found misses being stable by 0.08 eV where it comes nearest: it has 2 O at 1.72 to 1.75 Å, where O had 4 Sc at 2.08 to 2.16 Å (of which 4 Sc are now 2.56 to 3.66 Å away), and lies 1.4 Å off the site.", "The defect's own relaxation in HSE06 gained 0.02 eV at +4, 0.03 eV at +3, 0.03 eV at +2, 0.02 eV at +1, 0.02 eV at 0, 0.01 eV at −1 and 0.02 eV at −2.", "The following capture's numbers are only for information, and aren't settled, since one of its two states isn't counted as stable. At a charge of 0 the defect can capture a hole from the valence-band top, which frees 3.53 eV. The atoms then move, by 2.2 amu^½ Å in mass-weighted distance, and give 0.92 eV to phonons, so the emission peaks at 2.60 eV. Of that relaxation, 0.34 eV is the correction for the cell's size, mostly for the ions' polarisation beyond it. The motion and its forces are only those within the cell. By the forces that set off that motion, the phonons' mean energy is 63 meV, and so the Huang–Rhys factor is 15. That makes the band 0.57 eV wide at half its height in the cold, and 0.62 eV at 300 K. The two states' parabolas cross 1.8 eV up, which is the classical barrier to capture without light. Any error in HSE06's gap passes into these energies. This capture is at the level (+1/0), 3.53 eV above the valence-band top and 2.19 eV below the conduction-band bottom. That isn't among the levels above, since the state at a charge of +1 misses being stable by 0.30 eV where it comes nearest. In that state, with one unpaired electron and 36% of the atoms' spin on one Si, it has 1 O at 1.72 Å, where O had 4 Sc at 2.08 to 2.16 Å (of which 4 Sc are now 2.44 to 3.32 Å away), and lies 1.2 Å off the site.", "No charge more positive than +4 was calculated, though it may reach one, so a level may be missing. At a charge of +3 and +4 it has moved so far that it is really an interstitial beside a vacancy. Only the nearest neighbours are listed, so longer bonds may be left out.", "The charge −1 is stable by only 0.04 eV, which is within this method's error, so it may not be stable at all. HSE06 often makes so wide a gap too narrow, by a few tenths of an eV or, in the widest, by over 2 eV, so levels may lie further from one edge or both than is given, and one just inside the true gap may be missed.", "The functionals r²SCAN, HSE06 and DD-RSH-CAM agree that this defect can turn positive (a donor level) or negative (an acceptor level), and that it is stable at a charge of +4, +3, 0, −1 and −2. A level counts here however deep it is, and needn't dope the crystal. Further charges may be stable in each. Of the levels that can be compared, (−1/−2) differs most: r²SCAN, HSE06 and DD-RSH-CAM put it 85%, 87% and 81% of the way up their gaps, and differ by 6% of the gap. These results aren't independent: each hybrid starts from r²SCAN's structures and spins and tries no other charge, and r²SCAN takes HSE06's band edges.", "The remaining notes are on the crystal's structure and ground state.", "Only estimates put some other structures of this formula higher, so one may still be lower. They rest partly on a stored DFT result in ABINIT's r²SCAN, shifted by a fit to the scale of our DFT code's r²SCAN, and partly on a structure that a learned potential relaxed, and DFT didn't."]}, "run_times": {"this_property": ["Our DFT code, r²SCAN single point (40 atoms, 3×3×3 k-mesh): 9 s on 4 vCPUs (AMD EPYC).", "Our DFT code, HSE06 single point with band energies (40 atoms, 3×3×3 k-mesh, bands at 3 k-points): 2.1 min on 16 vCPUs (AMD EPYC).", "Our DFT code, r²SCAN single point with band energies (40 atoms, 4×4×4 k-mesh, bands at 4 k-points): 6 s on 16 vCPUs (AMD EPYC).", "Our DFT code, r²SCAN DFPT Γ-point phonons, permittivity and Born charges with their ground state (40 atoms, 3×3×3 k-mesh, further k-points of its own for the field's response): 77 s on 16 vCPUs (AMD EPYC).", "pydefect, finite-size charge corrections, 63 runs: 1 to 3 s each on 4 vCPUs, summing to 2.4 min.", "Its runs, timed or not, include those on the perfect crystal, and the semilocal search for the defect's structures."]}}